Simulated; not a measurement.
{"formula": "RbMnScSe3", "space_group": "Cmcm", "property": "relaxed structure and formation energy", "method": {"name": "r²SCAN+rVV10", "program": "dft"}, "notes": ["A learned potential took the relaxation's first steps, and DFT finished it. No distortion of lower symmetry was looked for, except any that an order of spins or orbitals brings, so the crystal may be unstable against one.", "The hull is built from a list of measured and predicted phases of these elements, in the same method. Most of those were relaxed by a learned potential and then loosely by DFT, which in a few left the potential's cell as it was.", "In our tests the cohesive energies of 22 transition metals missed by 0.4 eV per atom on average, and a compound carries its elements' errors in proportion.", "A label such as Se1 counts that element's sites, in the structure's order.", "Our list of phases has no other structure of this formula, so none was compared.", "Its gap is called direct or indirect in the zone of the magnetic cell, which is twice as large as the crystal's primitive cell and folds its bands.", "Without a U, the gap in r²SCAN+rVV10 of a compound with moments on an open d shell can be several times too narrow.", "r²SCAN+rVV10 can choose the wrong magnetic order, or give one to a crystal that really has none."], "values": {"formation_energy_eV_per_atom": -1.567, "energy_above_hull_meV_per_atom": 8, "cohesive_energy_eV_per_atom": 4.34, "band_gap_eV": 1.72, "gap_is_direct": false, "least_direct_gap_eV": 1.74, "density_g_per_cm3": 4.42, "volume_Å3_per_atom": 26.44, "magnetic_order": "antiferromagnetic", "kind_of_order_is_decided_in_this_method": true, "net_moment_μB_per_formula_unit": 0.0, "dimensions_of_bonding": 3, "is_polar": false, "nearest_neighbours_Å": {"Mn–Se": 2.45, "Sc–Se": 2.75, "Rb–Se": 3.42}, "neighbours": {"Rb": "8 Se (2 at 3.42, 4 at 3.57 and 2 at 3.65 Å)", "Mn": "4 Se (2 at 2.45 and 2 at 2.49 Å) and 4 Sc at 3.36 Å [MnSe₄ tetrahedron, angles 106 to 120°]", "Sc": "6 Se (4 at 2.75 and 2 at 2.78 Å) and 4 Mn at 3.36 Å [ScSe₆ octahedron, angles 87 to 93°]", "Se1": "2 Mn at 2.49 Å (106° apart), 2 Sc at 2.78 Å and 2 Rb at 3.42 Å", "Se2": "1 Mn at 2.45 Å, 2 Sc at 2.75 Å and 3 Rb (2 at 3.57 and 1 at 3.65 Å)"}, "shortest_distances_of_other_pairs_Å": {"Rb–Mn": 3.84, "Rb–Rb": 3.99, "Mn–Mn": 3.99, "Sc–Sc": 3.99}, "lowest_mixture_of_other_formulas": [{"formula": "Rb2Mn3Se4", "space_group": "Ibam", "share_of_atoms": 0.5, "formation_energy_eV_per_atom": -1.199, "structure_is_from": "the Materials Project"}, {"formula": "RbSc3Se5", "space_group": "C2/m", "share_of_atoms": 0.5, "formation_energy_eV_per_atom": -1.951, "structure_is_by_analogy": true}], "energy_above_that_mixture_meV_per_atom": 8}, "structure": {"cell": {"a": 3.991, "b": 15.102, "c": 10.528}, "sites": [["Rb", "4c", 0, 0.2566, 0.25], ["Mn", "4c", 0, 0.5393, 0.25], ["Sc", "4a", 0, 0, 0], ["Se", "4c", 0, 0.9403, 0.25], ["Se", "8f", 0, 0.3797, 0.548]], "relaxed_in": "r²SCAN+rVV10", "before_relaxation": {"source": "a calculated one, made by putting other elements into a structure from the Materials Project or the Crystallography Open Database and relaxing it with the learned potential PET-OMat", "space_group": "Cmcm", "cell": {"a": 4.065, "b": 15.596, "c": 10.597}, "sites": [["Rb", "4c", 0, 0.2548, 0.25], ["Mn", "4c", 0, 0.5353, 0.25], ["Sc", "4a", 0, 0, 0], ["Se", "4c", 0, 0.9393, 0.25], ["Se", "8f", 0, 0.3842, 0.5504]]}}, "notes_on_the_results": {"notes": ["Through its 4 Se, Mn shares edges with 4 Sc, and corners with 2 Mn (Mn–Se–Mn 106°). Through its 6 Se, Sc shares edges with 4 Mn and 2 Sc, and corners with 2 Sc (Sc–Se–Sc 142°). That count leaves out Rb.", "The formation energy is relative to bcc Rb, antiferromagnetic δ-Mn (lower in r²SCAN+rVV10 than its usual form), hcp Sc (ferromagnetic in r²SCAN+rVV10, unlike the real metal; the moments lower that metal by about 40 meV per Sc atom) and trigonal Se.", "The relaxed crystal is itself among the listed phases, one from OQMD."], "on_the_method": {"known_error": "On compounds with a large volume per atom in our tests, it missed measured formation enthalpies by 0.06 eV per atom and volumes by 1.7% on average. Its competing phases and elements may have used any of our builds. Put on one zero, their energies agreed within 0.13 meV per atom in nine of ten, but about one magnetic run in fifty ended in another state."}}, "run_times": {"relaxation_and_ground_state": ["r²SCAN+rVV10 single point (12 atoms, 48 k-points, spin-polarised): 22 s on 4 vCPUs (Intel Xeon).", "r²SCAN+rVV10 single point, 14 runs (spin-polarised): from 12 s (12 atoms, 80 k-points, light settings) to 34 s (24 atoms, 40 k-points, light settings) on 16 vCPUs, summing to 4.6 min.", "r²SCAN+rVV10 relaxation, 2 runs (spin-polarised): 32 s (12 atoms, 81 k-points, 6 steps) and 41 s (24 atoms, 16 k-points, 5 steps) on 16 vCPUs (Intel Xeon).", "r²SCAN+rVV10 single point with band energies, 2 runs (24 atoms, 60 k-points, spin-polarised): 75 s (bands at 64 k-points) and 1.8 min (bands at 36 k-points) on 16 vCPUs (Intel Xeon).", "Together these used 2.4 vCPU-hours."]}}